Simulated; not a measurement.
{"formula": "MoO2Cl2", "space_group": "Pmm2", "property": "orbital make-up of the electronic states", "method": {"name": "r²SCAN+rVV10, with Löwdin's projections of the states", "program": "our DFT code", "known_error": "In our tests on 61 crystals, our DFT code and VASP agreed within 0.05 eV on a centre and 1 point on a share nine times in ten, but another choice of orbitals often changes a share by 10 to 60% of itself, and typically moves a centre by 0.1 eV, or by 0.3 for an early metal's d and 0.7 for a metal's p."}, "notes": ["Our DFT code projects the states on free atoms' orbitals, made orthogonal by Löwdin's method, and our own script averages over energy, so counts and shares are approximate.", "A shell's centre is the mean energy of the middle 80% of its filled states, over all its element's atoms, and its marks are the means around their 10% and 90% points. Its count includes its share of the bonds, so a formally empty shell has one too.", "What a shell has below the lowest energy that is counted, as in the 2s bands of N, O and F, is left out, so its count can be short.", "Energies are from the valence-band top, and states are counted down to −12 eV. A shell may have gaps between its marks, so its centre is a mean and needn't be a level. Weight in a distant band can pull a mark far out, and the centre too.", "The shares of the highest filled and the lowest empty state are means over any states that are degenerate with them. Those within 0.3 eV can differ, since a flatter band nearby can outweigh that state.", "The rest of the states lies in shells that aren't named, such as most elements' outer s, or in no orbital, as between the atoms. Most metals' empty p shells aren't projected on, so their neighbours' counts and shares take in part of that weight.", "The remaining notes are on the crystal's structure and ground state.", "The crystal lies 40 meV per atom above another structure of this formula, one built by analogy with a form of MoO₂Br₂, in space group Cc.", "The gap in r²SCAN+rVV10 is typically 20 to 30% too narrow, by our tests."], "structure": {"cell": {"a": 3.706, "b": 7.973, "c": 4.017}, "sites": [["Mo", "1a", 0, 0, 0], ["O", "1a", 0, 0, 0.4217], ["O", "1c", 0.5, 0, 0.9257], ["Cl", "2g", 0, 0.2841, 0.8987]], "relaxed_in": "r²SCAN+rVV10", "starting_structure": "a calculated one from the Alexandria database"}, "values": {"filled_shells": {"Mo 4d": {"electrons_per_atom": 3.5, "centre_eV": -4.15, "lower_mark_eV": -6.1, "upper_mark_eV": -2.0}, "O 2p": {"electrons_per_atom": 4.6, "centre_eV": -3.23, "lower_mark_eV": -5.7, "upper_mark_eV": -0.8}, "Cl 3p": {"electrons_per_atom": 5.3, "centre_eV": -1.14, "lower_mark_eV": -3.4, "upper_mark_eV": -0.3}}, "shares_within_0.3_eV_of_the_valence_band_top_percent": {"Cl 3p": 81, "O 2p": 18, "Mo 4d": 1, "the rest": 1}, "shares_within_0.3_eV_of_the_conduction_band_bottom_percent": {"Mo 4d": 56, "Cl 3p": 39, "O 2p": 4, "the rest": 1}, "shares_of_the_highest_filled_state_percent": {"Cl 3p": 74, "O 2p": 25}, "shares_of_the_lowest_empty_state_percent": {"Mo 4d": 54, "Cl 3p": 46, "the rest": 1}}, "ground_state": {"method": "r²SCAN+rVV10", "program": "our DFT code", "energy_above_hull_meV_per_atom": 40, "magnetic_order": "none"}, "run_times": {"this_property": ["Our DFT code, r²SCAN+rVV10 single point with density of states (5 atoms, 168 k-points, 1,470-point k-mesh for the density of states): 16 s on 16 vCPUs (Intel Xeon)."]}}